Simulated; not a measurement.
{"material": "amorphous SiO₂/largely crystalline HfO₂ with an oxide layer of 75% Yb and 25% Be", "family": "dipole layers between amorphous silica and largely crystalline hafnia", "design": {"dopant": "Be", "codopant": "Yb", "share": 75}, "added_cations_1e14_per_cm2": {"Be": 1.81, "Yb": 5.44}, "method": "Learned potentials made this structure. NEP89 quenched the two films, and PET-MAD relaxed them, and then, with every mass set to 25 u, melted the middle of the stack at 5000 K, held it at 3200 K for 4.5 ps, cooled it to 1400 K in 9 ps and then to 100 K, and relaxed it. r²SCAN in VASP at 420 eV (PAW, Γ point, dipole correction) then relaxed it for up to 12 steps, towards 0.12 eV/Å. Atoms tagged 0 stayed where the potentials put them, and those tagged 2 moved as one body. A threshold shift is the vacuum step of a blank, which is the same stack with a layer of HfO₂, less this stack's. The learned potential is poor for open 4f shells, so it melted Lu in place of Yb, and only the DFT relaxation tells the two apart. There Yb is trivalent, with its 4f electrons held in the core, so their levels are left out of the gap. Our DFT code has no PAW file of Eu, Gd or Yb with 4f in the core, so VASP calculated these cells. The undoped ones are our DFT code's.", "check_against_measurements": "This method missed its check: for six elements, differences between mean shifts were 0.32 V off, where 0.25 was allowed and predicting no change gives 0.44. That supports a large change's direction, and not its size. The other quantities are unchecked. No measured shift was compared for Be. No measured shift was compared for Yb.", "limits": "There is no silicon channel, gate metal or fixed charge, and the layer was put at the interface by hand. The potentials have no explicit long-range electrostatics. PET-MAD's energies favour large dipoles more than r²SCAN's do, so it probably exaggerates differences between layers. The slab's free faces can set its gap. The melt's height is fixed by an assumed volume for each oxide, which the added thickness mostly repeats.", "note": "This is one small glass. Its step scatters from glass to glass by 0.6 to 1.2 V, depending on the layer, so only the mean of many is a prediction. A state's shares are of its weight inside VASP's PAW spheres, and another division would give other shares.", "zero_of_the_shifts": "The blank only adds HfO₂ to HfO₂, which should shift nothing, yet its vacuum step lies 0.26 ± 0.05 V from that of the stack with no layer, for an unknown cause. So the zero of these shifts is unsure by about that much, and those from the blank were mostly more negative than the measured ones.", "threshold_shift_of_all_cells_V": {"mean": -0.31, "standard_error": 0.082, "cells": 125, "mean_from_the_stack_with_no_layer": -0.051}, "r2SCAN": {"vacuum_step_hafnia_less_silica_eV": -1.948, "slab_gap_eV": 3.472, "highest_filled_state_shares": {"Si": 0.0, "O": 0.94, "Hf": 0.04, "Yb": 0.01, "Be": 0.01}, "lowest_empty_state_shares": {"Si": 0.0, "O": 0.14, "Hf": 0.86, "Yb": 0.0, "Be": 0.0}, "threshold_shift_V": -0.357, "largest_force_left_eV_per_angstrom": 0.13, "dopants": {"Be": {"effective_coordination_number": 3.44, "oxygen_bond_angstrom": 1.599, "share_of_its_oxygens_on_Si": 0.0, "share_of_its_oxygens_on_Hf": 1.0}, "Yb": {"effective_coordination_number": 5.52, "oxygen_bond_angstrom": 2.224, "share_of_its_oxygens_on_Si": 0.68, "share_of_its_oxygens_on_Hf": 0.41}}, "Si_O_Si_bridges": 40, "oxygens_on_one_Si": 16, "O_O_bonds": 0}, "structure_from_the_learned_potentials": {"cell_angstrom": [10.5, 10.5, 29.0], "elements": "Si O Si Si Si O O Si O O Si O O O O O Si O Si O O O O Si O Si Si O O O O Si O O O Si Si Si O O O Si Si Si Si O Si O O O O O O Si O O Si O O O O O O O O O Si O O Si O O Hf Hf O O O O Hf O Hf O O O O O O O Hf O O O O Hf Hf O O O Hf Hf O O Hf Hf O O O Hf O O O O O O O Hf Hf O Hf O O O O O O O O Hf O Hf O Hf Hf O O Hf O Hf O Hf O Hf Hf O Yb O Yb O O O Be Yb O O O Yb O O Yb Be Yb O O", "tags": "0001010000011000011101010110001101000011101101101010110000110100111010112122212111221112112122221221222122112211222122111122111212112112212211111111111111111111111", "positions_angstrom": [[4.517, 4.554, 6.321], [3.075, 4.313, 7.015], [4.161, 9.939, 6.338], [5.074, 5.973, 13.242], [8.043, 7.101, 6.404], [4.009, 0.77, 10.425], [4.951, 3.144, 5.665], [3.866, 0.668, 8.819], [1.1, 3.578, 8.681], [8.564, 9.489, 8.77], [5.426, 1.963, 6.682], [7.995, 0.338, 11.164], [9.284, 1.066, 13.364], [9.339, 2.092, 8.41], [1.422, 2.11, 6.574], [8.844, 5.83, 5.808], [1.598, 0.598, 7.155], [5.551, 7.97, 18.039], [5.53, 2.967, 13.247], [3.63, 6.657, 12.9], [9.036, 8.365, 6.466], [1.896, 8.236, 11.432], [6.899, 2.22, 7.247], [8.1, 3.198, 16.497], [2.257, 0.732, 8.633], [5.925, 7.428, 10.84], [8.412, 9.434, 10.411], [7.51, 6.721, 7.902], [4.508, 1.939, 8.036], [8.569, 0.456, 6.513], [0.06, 8.898, 16.001], [0.374, 7.94, 11.962], [5.689, 4.797, 7.428], [2.627, 5.806, 10.649], [2.621, 10.382, 6.119], [6.006, 6.187, 8.2], [9.541, 4.578, 6.523], [8.461, 1.982, 7.028], [4.4, 7.968, 10.777], [5.942, 6.167, 9.812], [9.755, 8.873, 11.171], [9.264, 9.726, 7.302], [3.101, 7.138, 11.36], [10.164, 7.797, 14.823], [1.624, 3.633, 7.128], [7.662, 1.731, 15.939], [7.808, 0.945, 12.684], [5.227, 0.574, 5.867], [7.104, 8.479, 10.606], [0.638, 4.596, 6.264], [0.638, 3.953, 13.674], [5.017, 7.252, 7.48], [7.126, 10.418, 13.749], [3.247, 1.392, 11.746], [9.304, 4.631, 8.157], [4.519, 5.859, 5.33], [5.155, 7.275, 5.853], [0.322, 10.137, 7.347], [5.22, 3.004, 14.856], [4.484, 1.91, 12.652], [6.736, 7.377, 5.469], [9.07, 2.866, 17.858], [4.384, 8.617, 5.432], [4.37, 9.854, 7.978], [0.018, 6.4, 11.931], [9.968, 3.574, 10.62], [0.044, 4.576, 15.063], [8.979, 3.137, 6.006], [2.391, 0.368, 12.693], [10.008, 3.449, 9.042], [2.157, 2.599, 11.578], [9.074, 3.979, 15.424], [3.656, 2.902, 22.15], [1.766, 6.491, 19.493], [8.9, 1.491, 21.664], [3.659, 1.53, 23.624], [1.909, 4.02, 21.847], [7.166, 7.994, 20.027], [0.158, 2.906, 22.145], [4.713, 5.145, 18.458], [7.221, 9.237, 18.17], [0.022, 6.224, 15.11], [5.405, 1.492, 21.664], [3.654, 6.79, 23.595], [7.016, 9.48, 16.144], [1.436, 7.212, 17.711], [1.155, 1.186, 15.015], [1.912, 9.277, 21.836], [5.565, 6.567, 19.514], [0.958, 3.96, 16.314], [7.157, 4.35, 23.668], [10.342, 5.391, 19.287], [3.654, 4.348, 23.67], [0.16, 8.16, 22.116], [5.405, 5.498, 23.233], [8.905, 4.017, 21.853], [1.552, 1.973, 17.994], [3.663, 9.586, 23.654], [8.91, 0.236, 23.241], [0.065, 9.006, 18.146], [5.405, 4.018, 21.858], [0.159, 4.35, 23.662], [7.16, 8.157, 22.12], [5.434, 1.388, 19.595], [0.156, 6.79, 23.588], [5.402, 6.745, 21.642], [0.137, 2.592, 20.023], [8.753, 6.588, 19.587], [5.414, 9.275, 21.838], [1.909, 6.75, 21.637], [3.554, 7.662, 19.75], [3.751, 0.102, 19.781], [7.154, 1.532, 23.625], [0.161, 9.588, 23.654], [0.159, 1.531, 23.615], [8.827, 1.373, 19.461], [3.661, 8.158, 22.117], [7.154, 6.79, 23.596], [2.37, 2.237, 16.247], [2.223, 4.595, 18.966], [3.902, 3.172, 17.224], [7.119, 2.556, 20.002], [8.901, 6.746, 21.638], [7.164, 9.587, 23.659], [3.902, 2.768, 19.904], [3.202, 8.438, 16.375], [0.192, 7.864, 19.957], [1.908, 5.498, 23.226], [7.224, 0.119, 19.639], [7.154, 2.904, 22.151], [10.476, 0.031, 19.728], [4.946, 4.711, 16.377], [8.907, 5.498, 23.228], [1.908, 9.826, 18.282], [7.212, 5.462, 19.481], [5.412, 0.236, 23.242], [1.913, 1.494, 21.662], [0.441, 3.749, 18.376], [8.909, 9.275, 21.836], [1.912, 0.236, 23.24], [4.761, 9.571, 14.365], [1.812, 0.863, 19.66], [3.87, 9.242, 18.101], [3.303, 5.753, 16.165], [6.472, 8.333, 14.372], [5.246, 4.467, 12.687], [1.089, 4.634, 11.483], [6.99, 2.368, 12.793], [5.601, 6.168, 14.757], [3.515, 0.658, 16.063], [2.613, 7.014, 16.61], [2.693, 9.741, 14.643], [8.646, 8.165, 14.479], [6.868, 4.14, 16.847], [0.587, 8.405, 13.577], [0.712, 1.803, 13.076], [6.155, 6.949, 12.411], [5.427, 0.17, 17.837], [8.847, 10.442, 15.382], [3.68, 3.901, 18.735], [5.63, 0.697, 15.566], [8.79, 7.837, 18.008], [9.015, 10.446, 17.712]]}, "structure_after_r2SCAN": {"cell_angstrom": [10.5, 10.5, 29.0], "elements": "Si O Si Si Si O O Si O O Si O O O O O Si O Si O O O O Si O Si Si O O O O Si O O O Si Si Si O O O Si Si Si Si O Si O O O O O O Si O O Si O O O O O O O O O Si O O Si O O Hf Hf O O O O Hf O Hf O O O O O O O Hf O O O O Hf Hf O O O Hf Hf O O Hf Hf O O O Hf O O O O O O O Hf Hf O Hf O O O O O O O O Hf O Hf O Hf Hf O O Hf O Hf O Hf O Hf Hf O Yb O Yb O O O Be Yb O O O Yb O O Yb Be Yb O O", "tags": "0001010000011000011101010110001101000011101101101010110000110100111010112122212111221112112122221221222122112211222122111122111212112112212211111111111111111111111", "positions_angstrom": [[4.517, 4.554, 6.321], [3.075, 4.313, 7.015], [4.161, 9.939, 6.338], [4.934, 5.897, 13.072], [8.043, 7.101, 6.404], [4.065, 0.747, 10.407], [4.951, 3.144, 5.665], [3.866, 0.668, 8.819], [1.1, 3.578, 8.681], [8.564, 9.489, 8.77], [5.426, 1.963, 6.682], [7.922, 0.353, 11.011], [9.158, 1.082, 13.2], [9.339, 2.092, 8.41], [1.422, 2.11, 6.574], [8.844, 5.83, 5.808], [1.598, 0.598, 7.155], [5.438, 7.85, 17.715], [5.422, 2.929, 13.101], [3.515, 6.593, 12.659], [9.036, 8.365, 6.466], [1.897, 8.258, 11.202], [6.899, 2.22, 7.247], [7.99, 3.134, 16.203], [2.257, 0.732, 8.633], [5.919, 7.412, 10.77], [8.392, 9.424, 10.372], [7.51, 6.721, 7.902], [4.508, 1.939, 8.036], [8.569, 0.456, 6.513], [-0.067, 8.836, 15.749], [0.397, 7.918, 11.757], [5.689, 4.797, 7.428], [2.657, 5.853, 10.326], [2.621, 10.382, 6.119], [6.006, 6.187, 8.2], [9.541, 4.578, 6.523], [8.461, 1.982, 7.028], [4.42, 8.005, 10.639], [5.944, 6.12, 9.799], [9.756, 8.913, 11.109], [9.264, 9.726, 7.302], [3.093, 7.157, 11.11], [10.077, 7.738, 14.563], [1.624, 3.633, 7.128], [7.52, 1.662, 15.684], [7.691, 0.952, 12.514], [5.227, 0.574, 5.867], [7.128, 8.432, 10.614], [0.638, 4.596, 6.264], [0.602, 3.942, 13.421], [5.017, 7.252, 7.48], [7.0, 10.4, 13.538], [3.208, 1.341, 11.667], [9.304, 4.631, 8.157], [4.519, 5.859, 5.33], [5.155, 7.275, 5.853], [0.322, 10.137, 7.347], [5.165, 2.992, 14.706], [4.38, 1.764, 12.709], [6.736, 7.377, 5.469], [8.965, 2.775, 17.547], [4.384, 8.617, 5.432], [4.37, 9.854, 7.978], [0.072, 6.376, 11.644], [10.008, 3.49, 10.632], [-0.062, 4.511, 14.796], [8.979, 3.137, 6.006], [2.236, 0.311, 12.461], [10.008, 3.449, 9.042], [2.222, 2.618, 11.456], [8.969, 3.876, 15.1], [3.534, 2.748, 21.789], [1.638, 6.356, 19.151], [8.777, 1.338, 21.304], [3.536, 1.376, 23.264], [1.787, 3.866, 21.487], [7.053, 7.872, 19.689], [0.035, 2.752, 21.785], [4.576, 5.023, 18.198], [7.102, 9.121, 17.86], [-0.141, 6.157, 14.87], [5.282, 1.338, 21.303], [3.532, 6.636, 23.235], [6.942, 9.396, 15.865], [1.332, 7.106, 17.397], [0.984, 1.183, 14.727], [1.789, 9.123, 21.475], [5.453, 6.452, 19.187], [0.837, 3.892, 16.051], [7.034, 4.197, 23.308], [10.222, 5.281, 18.922], [3.531, 4.194, 23.31], [0.038, 8.006, 21.756], [5.282, 5.344, 22.873], [8.783, 3.863, 21.493], [1.445, 1.859, 17.66], [3.54, 9.432, 23.294], [8.787, 0.082, 22.881], [-0.046, 8.908, 17.859], [5.282, 3.864, 21.498], [0.036, 4.196, 23.302], [7.037, 8.003, 21.76], [5.307, 1.259, 19.24], [0.034, 6.636, 23.227], [5.28, 6.591, 21.281], [0.011, 2.454, 19.688], [8.639, 6.465, 19.234], [5.292, 9.121, 21.478], [1.787, 6.596, 21.277], [3.432, 7.545, 19.426], [3.641, -0.024, 19.44], [7.032, 1.378, 23.265], [0.039, 9.434, 23.294], [0.036, 1.377, 23.255], [8.71, 1.247, 19.119], [3.538, 8.004, 21.757], [7.032, 6.636, 23.236], [2.255, 2.168, 15.921], [2.098, 4.468, 18.668], [3.797, 3.036, 16.96], [6.991, 2.421, 19.655], [8.778, 6.593, 21.278], [7.041, 9.433, 23.299], [3.748, 2.618, 19.597], [3.08, 8.313, 16.066], [0.069, 7.733, 19.626], [1.786, 5.344, 22.866], [7.083, 0.01, 19.307], [7.032, 2.75, 21.79], [10.374, -0.088, 19.405], [4.85, 4.598, 16.144], [8.784, 5.344, 22.868], [1.797, 9.714, 17.957], [7.094, 5.363, 19.141], [5.289, 0.082, 22.882], [1.79, 1.34, 21.302], [0.331, 3.621, 18.067], [8.787, 9.121, 21.476], [1.79, 0.082, 22.88], [4.671, 9.43, 14.1], [1.709, 0.746, 19.306], [3.746, 9.101, 17.793], [3.183, 5.607, 15.871], [6.399, 8.24, 14.149], [5.056, 4.389, 12.495], [1.212, 4.628, 11.269], [6.866, 2.37, 12.574], [5.474, 6.075, 14.581], [3.383, 0.59, 15.698], [2.5, 6.88, 16.283], [2.609, 9.628, 14.341], [8.594, 8.164, 14.128], [6.802, 4.13, 16.572], [0.622, 8.296, 13.389], [0.571, 1.812, 12.78], [6.068, 6.86, 12.308], [5.288, 0.031, 17.505], [8.766, 10.405, 15.134], [3.543, 3.765, 18.434], [5.512, 0.6, 15.265], [8.678, 7.747, 17.69], [8.892, 10.359, 17.435]]}, "run_times": ["melt and quench of 2 cells with the learned potential PET-MAD, 64 runs (163 atoms): 3,358 to 9,322 s each on 4 vCPUs (AMD EPYC).", "r²SCAN relaxation in VASP, 128 runs (163 atoms): 1,114 to 22,033 s each on 16 vCPUs (AMD EPYC, Intel Xeon).", "HSE06 single point in VASP, 4 runs (163 atoms): 1,211 to 2,397 s each on 16 vCPUs (AMD EPYC, Intel Xeon)."]}